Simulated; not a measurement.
{"formula": "CdIn2SnAs4", "space_group": "I-42m", "property": "Seebeck coefficient against doping and temperature", "of": {"carriers": "holes"}, "method": {"name": "Boltzmann equation at a constant relaxation time, on HSE06's bands with spin–orbit coupling, as our own script fitted them to its levels and r²SCAN's", "program": "The DFT code and BoltzTraP2 26.3.1", "known_error": "In our tests on five undoped semimetals at 300 K, it had the wrong sign in two, and missed the measured coefficients by 8 to 79 μV/K, while it gave another, Fe₂VAl, a false gap of about 1 eV. In later tests with the DFT code on ScAs and WSi₂, whose bands overlap by over 1 eV, it had the right signs, and missed their small coefficients by up to 7 μV/K. In our tests on 16 doped crystals with gaps under 1 eV in r²SCAN, it missed 66 measured coefficients by 20 μV/K in the median, and nine in ten by under 70."}, "notes": ["BoltzTraP2 interpolated the bands from 123 k-points that symmetry leaves distinct, and misses further points near the edges by about 2 meV.", "The undoped values hang on the gap, and the coefficient above all on the assumption that electrons and holes have the same relaxation time. At 300 K they hold only for a perfect crystal, since a real one's defects can outnumber so few carriers.", "Each mass is that of one parabolic band with as many holes and the same conductivity or Seebeck coefficient. Those are of the holes alone, and count the undoped crystal's own among them.", "The values without an axis are for grains of all orientations side by side.", "While one sign of carrier conducts, the coefficient depends on how the relaxation time changes with energy, and not on its length. The second set of values has scattering in proportion to the density of states, which in doped crystals missed measurements by more, nearly always falling short, and sometimes had the wrong sign.", "Doping only moves the Fermi level in the static crystal's bands, which is crude at 10²¹ per cm³. Phonon drag and polarons are left out, and whether the crystal can be so doped or so heated isn't calculated."], "caution": "Some of these results are doubtful; see the notes after them.", "structure": {"cell": {"a": 6.101, "c": 12.059}, "sites": [["Cd", "2a", 0, 0, 0], ["In", "4d", 0, 0.5, 0.25], ["Sn", "2b", 0, 0, 0.5], ["As", "8i", 0.248, 0.248, 0.3757]], "relaxed_in": "r²SCAN+rVV10", "starting_structure": "a calculated one, made by putting other elements into a structure from the Materials Project or the Crystallography Open Database and relaxing it with the learned potential PET-OMat"}, "values": {"net_doping_per_cm3": [1e+18, 1e+19, 1e+20, 1e+21], "seebeck_coefficient_microvolt_per_K": {"300 K": [414, 233, 94, 38], "600 K": [274, 342, 175, 74], "900 K": [-81, 332, 236, 104]}, "seebeck_coefficient_with_scattering_by_density_of_states_microvolt_per_K": {"300 K": [274, 130, 46, 16], "600 K": [-326, 38, 94, 32], "900 K": [-165, -252, 69, 48]}, "seebeck_coefficient_by_axis_microvolt_per_K": {"a": {"300 K": [425, 238, 94, 39], "600 K": [276, 343, 175, 75], "900 K": [-80, 333, 237, 104]}, "c": {"300 K": [395, 223, 96, 37], "600 K": [268, 339, 175, 72], "900 K": [-82, 329, 235, 103]}}, "conductivity_over_relaxation_time_1e18_per_ohm_m_s": {"300 K": [0.07, 0.66, 5.9, 50], "600 K": [0.086, 0.6, 5.6, 49], "900 K": [0.44, 0.63, 5.4, 49]}, "conductivity_over_relaxation_time_by_axis_1e18_per_ohm_m_s": {"a": {"300 K": [0.066, 0.64, 5.8, 49], "600 K": [0.083, 0.59, 5.5, 49], "900 K": [0.43, 0.62, 5.3, 48]}, "c": {"300 K": [0.08, 0.71, 6.0, 51], "600 K": [0.09, 0.63, 5.8, 50], "900 K": [0.46, 0.65, 5.5, 49]}}, "undoped_seebeck_coefficient_microvolt_per_K": {"300 K": -429, "600 K": -210, "900 K": -141}, "undoped_seebeck_coefficient_with_scattering_by_density_of_states_microvolt_per_K": {"300 K": -471, "600 K": -212, "900 K": -136}, "undoped_seebeck_coefficient_by_axis_microvolt_per_K": {"a": {"300 K": -432, "600 K": -210, "900 K": -142}, "c": {"300 K": -423, "600 K": -210, "900 K": -141}}, "undoped_conductivity_over_relaxation_time_1e18_per_ohm_m_s": {"300 K": 0.0026, "600 K": 0.13, "900 K": 0.57}, "undoped_conductivity_over_relaxation_time_by_axis_1e18_per_ohm_m_s": {"a": {"300 K": 0.0025, "600 K": 0.13, "900 K": 0.56}, "c": {"300 K": 0.0028, "600 K": 0.14, "900 K": 0.6}}, "undoped_carriers_of_each_sign_per_cm3": {"300 K": 2700000000000000.0, "600 K": 1.8e+17, "900 K": 1e+18}, "fermi_level_below_the_valence_band_top_eV": {"300 K": [-0.05, 0.02, 0.13, 0.4], "600 K": [-0.17, -0.05, 0.1, 0.39], "900 K": [-0.28, -0.14, 0.06, 0.37]}, "conductivity_mass_in_electron_masses": {"300 K": [0.4, 0.42, 0.48, 0.57], "600 K": [0.47, 0.47, 0.5, 0.57], "900 K": [0.51, 0.51, 0.53, 0.58]}, "seebeck_mass_in_electron_masses": {"300 K": [0.54, 0.59, 0.72, 1.3], "600 K": [0.72, 0.73, 0.83, 1.3], "900 K": [0.87, 0.88, 0.95, 1.3]}, "highest_power_factor_over_relaxation_time_1e10_W_per_m_K2_s": {"300 K": 7.3, "600 K": 27, "900 K": 52}, "doping_at_that_power_factor_per_cm3": {"300 K": 9e+20, "600 K": 1e+21, "900 K": 1e+21}, "seebeck_coefficient_at_that_power_factor_microvolt_per_K": {"300 K": 41, "600 K": 74, "900 K": 104}, "with_a_coefficient_of_at_least_100_microvolt_per_K": {"highest_power_factor_over_relaxation_time_1e10_W_per_m_K2_s": {"300 K": 5.2, "600 K": 24}, "doping_at_that_power_factor_per_cm3": {"300 K": 8e+19, "600 K": 5e+20}, "seebeck_coefficient_at_that_power_factor_microvolt_per_K": {"300 K": 105, "600 K": 101}}, "gap_of_these_bands_eV": 0.3}, "ground_state": {"method": "r²SCAN+rVV10", "program": "dft", "energy_above_hull_meV_per_atom": 1, "magnetic_order": "none"}, "notes_on_the_results": {"notes": ["The bands are r²SCAN's, corrected by a fit to HSE06's own levels at 49 k-points. Near the edges the fit misses a point that is left out of it by about 19 meV, on average.", "The bands have a gap of 0.30 eV, against a gap of 0.01 eV in r²SCAN with spin–orbit coupling. HSE06 was made self-consistent on a thin k-mesh, which can widen a narrow gap by about 0.05 eV.", "Within 0.3 eV of their top, the valence bands have maxima at Γ (one valley) and at Γ (one valley, 0.04 eV lower).", "If the real crystal has a gap, even HSE06 may leave it too narrow or closed, since the structure was relaxed without one, which can move the bonds that set it.", "The undoped crystal's own electrons and holes change the coefficient by 10 μV/K or more up to 10¹⁸ per cm³ at 600 K and up to 10¹⁹ at 900 K, and the second set's often at heavier doping and lower temperature too. Those values, of which some even have their sign reversed, hang on the gap, and on giving electrons and holes the same relaxation time.", "The highest power factor is sought among the dopings of 10¹⁷ to 10²¹ per cm³ that give the coefficient the carriers' own sign, and leave the Fermi level within 0.5 eV of the gap. At 600 and 900 K it is still rising at one of those limits. At 300 and 600 K its coefficient is under 100 μV/K in size, so the carriers' own conduction of heat would leave a poor thermoelectric.", "The remaining notes are on the crystal's structure and ground state.", "The ground state's bands, in r²SCAN+rVV10, touch or overlap only slightly, and that functional can close a real gap."]}, "run_times": {"this_property": ["r²SCAN single point, 2 runs (8 atoms): 8 s (75 k-points) and 15 s (392 k-points) on 4 vCPUs.", "r²SCAN single point with band energies, 2 runs (8 atoms, 200 k-points): 10 s (bands at 3 k-points) and 17 s (bands at 112 k-points) on 4 vCPUs (AMD EPYC).", "r²SCAN+SOC single point with band energies, 6 runs (8 atoms, 245 k-points): from 19 s (bands at 3 k-points) to 67 s (bands at 84 k-points) on 16 vCPUs (AMD EPYC), summing to 3.2 min.", "Gaussian-process model of a hybrid's correction to the bands, 4 runs: 1 to 2 s each on 4 vCPUs (AMD EPYC), summing to 5 s.", "HSE06+SOC single point with band energies, 3 runs (8 atoms, 16 k-points, light settings): from 3.5 min to 5.8 min (both of those: bands at 13 k-points) on 16 vCPUs (AMD EPYC), summing to 13 min.", "BoltzTraP2, band interpolation and Boltzmann transport (8 atoms, 8 bands, 123 irreducible k-points): 5 s on 4 vCPUs (AMD EPYC).", "BoltzTraP2, band interpolation and search for valleys (8 atoms, 8 bands, 123 irreducible k-points): 6 s on 4 vCPUs (AMD EPYC).", "Together these used 4.4 vCPU-hours."]}}